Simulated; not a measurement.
{"formula": "Hf6C4As", "space_group": "Cmcm", "property": "relaxed structure and formation energy", "method": {"name": "r²SCAN", "program": "dft", "known_error": "On alloys and other crystals with few anions or none in our tests, it missed measured formation enthalpies by 0.05 eV per atom and volumes by 1.5% on average. Its competing phases and elements may have used any of our builds. Put on one zero, their energies agreed within 0.13 meV per atom in nine of ten, but about one magnetic run in fifty ended in another state."}, "notes": ["A learned potential took the relaxation's first steps, and DFT finished it. No distortion of lower symmetry was looked for, except any that an order of spins or orbitals brings, so the crystal may be unstable against one.", "The values with spin–orbit coupling rest on a further run, with no atom moved. All the others leave it out.", "The hull is built from a list of measured and predicted phases of these elements, in the same method. Most of those were relaxed by a learned potential and then loosely by DFT, which in a few left the potential's cell as it was.", "In our tests the cohesive energies of 22 transition metals missed by 0.4 eV per atom on average, and a compound carries its elements' errors in proportion.", "The states at the Fermi level are averaged over about 0.1 eV.", "A label such as Hf1 counts that element's sites, in the structure's order.", "Our list of phases has no other structure of this formula, so none was compared."], "values": {"formation_energy_eV_per_atom": -1.072, "energy_above_hull_meV_per_atom": 0, "cohesive_energy_eV_per_atom": 7.57, "band_gap_eV": 0.0, "states_at_fermi_level_per_eV_per_atom": 0.15, "unenhanced_sommerfeld_coefficient_mJ_per_K2_per_mol_of_atoms": 0.36, "density_g_per_cm3": 12.46, "volume_Å3_per_atom": 14.46, "magnetic_order": "none", "formation_energy_with_spin_orbit_eV_per_atom": -1.074, "band_gap_with_spin_orbit_eV": 0.0, "states_at_fermi_level_with_spin_orbit_per_eV_per_atom": 0.15, "dimensions_of_bonding": 3, "is_polar": false, "nearest_neighbours_Å": {"Hf–C": 2.21, "Hf–As": 2.65}, "neighbours": {"Hf1": "6 C (2 at 2.34 and 4 at 2.38 Å) and 12 Hf at 3.12 to 3.37 Å [HfC₆ octahedron]", "Hf2": "2 C at 2.28 Å (146° apart), 2 As at 2.65 Å and 10 Hf (4 at 3.17, 2 at 3.37 and 4 at 3.51 Å) [1 more As at 3.45 Å]", "Hf3": "5 C (1 at 2.24, 2 at 2.34 and 2 at 2.38 Å), 12 Hf at 3.15 to 3.51 Å and 1 As at 3.21 Å [HfC₅As octahedron, uneven bonds, angles 86 to 92°]", "Hf4": "3 C (1 at 2.21 and 2 at 2.24 Å), 2 As at 2.76 Å and 10 Hf at 3.12 to 3.40 Å", "C1 and C2": "6 Hf at 2.21 to 2.38 Å", "As": "8 Hf (2 at 2.65, 4 at 2.76 and 2 at 3.21 Å)"}, "lowest_mixture_of_other_formulas": [{"formula": "HfC", "space_group": "Fm-3m", "share_of_atoms": 0.545, "formation_energy_eV_per_atom": -1.086, "structure_is_from": "the Materials Project"}, {"formula": "Hf3CAs", "space_group": "Cmcm", "share_of_atoms": 0.455, "formation_energy_eV_per_atom": -1.028, "structure_is_from": "Alexandria"}], "energy_above_that_mixture_meV_per_atom": -13}, "structure": {"cell": {"a": 3.369, "b": 10.981, "c": 17.196}, "sites": [["Hf", "4a", 0, 0, 0], ["Hf", "4c", 0, 0.1513, 0.25], ["Hf", "8f", 0, 0.2744, 0.5776], ["Hf", "8f", 0, 0.4626, 0.1512], ["C", "8f", 0, 0.0904, 0.1235], ["C", "8f", 0, 0.361, 0.0401], ["As", "4c", 0, 0.8375, 0.25]], "relaxed_in": "r²SCAN", "before_relaxation": {"source": "a guess, made by putting other elements into another crystal's structure, and relaxing or resizing it with learned potentials", "space_group": "Cmcm", "cell": {"a": 3.368, "b": 10.946, "c": 17.101}, "sites": [["Hf", "4a", 0, 0, 0], ["Hf", "4c", 0, 0.1519, 0.25], ["Hf", "8f", 0, 0.276, 0.5788], ["Hf", "8f", 0, 0.4604, 0.1521], ["C", "8f", 0, 0.09, 0.1234], ["C", "8f", 0, 0.361, 0.0401], ["As", "4c", 0, 0.8373, 0.25]]}}, "notes_on_the_results": {"notes": ["Through its 2 to 6 C and 0 to 2 As, each Hf shares edges with 6 to 12 Hf, and corners with 6 to 12 Hf (Hf–C/As–Hf 79 to 179°).", "The formation energy is relative to hcp Hf, graphite and black As (not its usual form).", "The relaxed crystal is itself among the listed phases, one built by analogy with a form of Ti₆C₄As.", "No lower state came from starting with parallel spins."]}, "run_times": {"relaxation_and_ground_state": ["The learned potential PET-MAD, first guess at the structure, which DFT may not use (22 atoms): 9 s on 4 vCPUs (AMD EPYC).", "r²SCAN single point, 2 runs (22 atoms): 39 s (96 k-points, light settings) and 46 s (40 k-points, spin-polarised) on 4 vCPUs (Intel Xeon).", "r²SCAN single point, 3 runs (22 atoms): from 13 s (96 k-points, spin-polarised, light settings) to 35 s (300 k-points) on 16 vCPUs, summing to 77 s.", "r²SCAN relaxation (22 atoms, 160 k-points, 5 steps): 35 s on 16 vCPUs (Intel Xeon).", "r²SCAN single point with band energies (22 atoms, 160 k-points, bands at 143 k-points): 59 s on 16 vCPUs (Intel Xeon).", "r²SCAN single point with density of states (22 atoms, 54 k-points, 432-point k-mesh for the density of states): 27 s on 16 vCPUs (Intel Xeon).", "r²SCAN+SOC single point with density of states (22 atoms, 54 k-points, 432-point k-mesh for the density of states): 90 s on 16 vCPUs (AMD EPYC).", "Together these used 83 vCPU-minutes."]}}